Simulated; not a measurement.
{"formula": "SeS", "space_group": "P2_12_12_1", "property": "piezoelectric response", "method": {"name": "r²SCAN+rVV10, from the Berry phases and stresses of strained cells, the Born charges and the vibrations at Γ, at 0 K, with the response to a field in r²SCAN", "program": "dft", "known_error": "In our tests of r²SCAN on three crystals like wurtzite, d₃₃ was 2 to 20% from the measured one, and a soft crystal's coefficients, or those whose electrons' and atoms' parts largely cancel, can be much further off."}, "notes": ["The coefficients are the independent ones of one domain, in Voigt's notation, with x along a and y in the plane of a and b. e is for a held strain, and d for a free crystal. Both change sign in the inverted crystal.", "The remaining notes are on the crystal's structure and ground state.", "The gap in r²SCAN+rVV10 is typically 20 to 30% too narrow, by our tests."], "caution": "Some of these results are doubtful; see the notes after them.", "structure": {"cell": {"a": 7.356, "b": 6.777, "c": 8.402}, "sites": [["Se", "4a", -0.0025, 0.1759, 0.0736], ["Se", "4a", 0.3114, 0.7745, 0.1034], ["S", "4a", 0.2485, 0.5708, 0.3108], ["S", "4a", 0.2463, 0.0648, 0.2009]], "relaxed_in": "r²SCAN+rVV10", "starting_structure": "a calculated one from the Alexandria database"}, "values": {"largest_longitudinal_e_C_per_m2": 0.02, "largest_longitudinal_d_pC_per_N": 1.3, "largest_shear_d_pC_per_N": 4.4, "size_of_hydrostatic_d_pC_per_N": 0.0, "largest_longitudinal_g_mV_m_per_N": 20.8, "largest_thickness_coupling_k2_percent": 0.0, "largest_shear_thickness_coupling_k2_percent": 0.1, "largest_clamped_film_e31f_C_per_m2": 0.03, "largest_harvesting_figure_GPa": 0.02, "e_C_per_m2": {"e14": 0.0, "e25": -0.02, "e36": -0.03}, "d_pC_per_N": {"d14": 0.2, "d25": -2.3, "d36": -4.4}, "elastic_constants_GPa": {"C11": 28.9, "C12": 8.2, "C13": 6.1, "C22": 21.5, "C23": 10.1, "C33": 17.3, "C44": 10.9, "C55": 9.7, "C66": 7.3}}, "ground_state": {"method": "r²SCAN+rVV10", "program": "dft", "energy_above_hull_meV_per_atom": 56, "magnetic_order": "none"}, "notes_on_the_results": {"notes": ["The longitudinal e is largest in size along (x, y, z) = (0.58, 0.58, 0.58), at −0.02 C/m². Of that, −0.03 comes from the electrons with the atoms held, and +0.01 from the atoms' shifts.", "A plate's most nearly longitudinal thickness vibration has a coupling k² of under 0.1%, however the plate is cut. A shear thickness vibration's k² is up to 0.1%, with the normal along (x, y, z) = (0.00, 0.72, 0.70). Its motion is along (x, y, z) = (1.00, 0.00, 0.00), with an e of 0.03 C/m² in size and a stiffness at zero field of 8.5 GPa. The static permittivity along that normal is 6.6.", "In a film that its substrate holds in the plane, the transverse coefficient e₃₁,f, which is the charge on its faces for a stretch in the plane, is up to 0.03 C/m² in size, with the film's normal along (x, y, z) = (0.47, 0.39, 0.79). The harvesting figure e₃₁,f²/ε is under 0.1 GPa.", "In size, the largest longitudinal d is 1.3 pC/N, along (x, y, z) = (0.58, 0.58, 0.58). The largest voltage coefficient g of a plate with electrodes on its faces, which is d over the free crystal's permittivity, both along its normal, is 20.8 mV m/N, along (x, y, z) = (0.56, 0.56, 0.60). The largest shear coefficient of any cut is 4.4 pC/N in size, with the field along c, and the shear in the plane normal to the field. The crystal isn't polar, so an equal pressure on all sides gives no polarisation.", "No total e here reaches 0.1 C/m², and two programs' values can differ by 0.02 C/m², so e and the figures that follow from it are rough.", "The remaining notes are on the crystal's structure and ground state.", "The crystal's relaxation moved far from the starting structure.", "Another structure of this formula, one built by analogy with a form of TeSe, in space group P1, lies 14 meV per atom below the crystal."]}, "run_times": {"this_property": ["r²SCAN+rVV10 finite-difference Γ-point phonons with their ground state (16 atoms, 36 k-points): 1.8 min on 16 vCPUs (AMD EPYC).", "r²SCAN DFPT permittivity and Born charges with their ground state (16 atoms, 36 k-points, further k-points of its own for the field's response): 28 s on 16 vCPUs (AMD EPYC).", "r²SCAN+rVV10 single point with Berry-phase polarisation, 7 runs (16 atoms, 100 k-points): 9 to 15 s each on 16 vCPUs (AMD EPYC), summing to 83 s.", "Together these used 58 vCPU-minutes."]}}